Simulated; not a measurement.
{"step": "Mo((CH3)3CN)(NH)* → Mo((CH3)3CN)* + NH*", "face": "β-Mo₂N(001)", "about": "Part of a network of reactions for the thermal atomic layer deposition of Mo2N on itself. The slab was cut from the crystal at rev-vdW-DF2's lattice (a = 4.244, c = 7.987 Å), and is 10.3 Å thick, with its lowest 67% of atoms held and Mo and N outermost. In rev-vdW-DF2 it had the lowest surface energy of 12 endings with the film's own formula, of 8 low-index faces that aren't polar, each in its smallest cell. In rev-vdW-DF2's tests of this slab with Cl, CO and an adatom, a finer k-mesh than the energies' moved an energy of adsorption by up to 0.03 eV (1.3%), a wider cell (where the site was the same) by 0.01 eV (0.4%), and more held layers by 0.01 eV (0.6%), where the percentages are of those energies' mean size. In rev-vdW-DF2 3.5% of the bulk crystal's phonon modes are imaginary, down to 125i cm⁻¹, so it may distort, though this slab didn't. By that functional's static energies this ending would take up more N wherever the film is stable, so a lone fragment here binds to a face that would probably be partly covered. Vibrations are taken on a rigid slab, so by the reduced mass the stretch of a bond to one of its N, other than H's, can be a quarter or more too low. The film is taken to be this form of the crystal, though it may grow in another, or be amorphous.", "method": "Plane-wave PAW DFT in our DFT code. rev-vdW-DF2 made the structures and vibrations, from starts that learned potentials proposed, and r²SCAN+rVV10, optB88-vdW and RPBE are single points on those structures. optB88-vdW is close kin to rev-vdW-DF2, so their agreement shows little, and RPBE has no dispersion, so it binds large fragments too weakly. A star marks what is adsorbed. Each fragment is alone in its cell on a clean face, where a film that grows is crowded and rough. Energies are electronic, with no zero-point energy unless they say so. The slab is Mo72N36, with its lowest 72 atoms held, in a cell of 1.08 nm² by 30 Å, with a dipole correction. Its k-mesh is 2×2 shifted for structures and 3×3 shifted for energies, which are extrapolated from a Gaussian smearing of 0.2 eV. Each energy had a search for lower electronic states. rev-vdW-DF2's also tested for a magnet, and the other methods have spin only where it found one. Wavenumbers are with the slab held still, so by the reduced mass the stretch of a bond to one of its atoms is too low, by up to about half where that atom is much the lighter. Reactants and products are each at their lowest found, and apart, from runs that aren't among those timed here. Atoms count as bonded within 1.22 times the sum of their covalent radii plus 0.1 Å, and hollows of different stacking aren't told apart.", "search": "The learned potential PET-MAD began 18 scans and 40 guesses with the bonds half made, and refined the lowest, which it also tried at 24 other places. Another learned potential climbed from 32 copies of the lowest tops. DFT tried 4 of the lowest paths, and a lower one may exist. Moves between sites and conformers are taken to be faster than the step. One calculator jumped between all these structures, which is the likely cause of any warning on its trajectory's energy.", "known_errors": ["Against 15 barriers of small molecules on Ru, Rh, Ir and NiAl, derived from measurements (three are those of functionals that match molecular beams, one of them RPBE), the mean absolute error was 0.41 eV (46% of the mean size) in rev-vdW-DF2, 0.50 (55%) in r²SCAN+rVV10, 0.35 (39%) in optB88-vdW and 0.16 (18%) in RPBE. On average rev-vdW-DF2 put the 7 from the gas 0.56 eV (77%) too low, the 5 splittings on the surface 0.29 eV (31%) too low and the 3 recombinations 0.28 eV (22%) too high. In rev-vdW-DF2, 29 differences between them of over 0.2 eV (0.87 on average) were 58% off, and 86% had the right sign. So rev-vdW-DF2 missed our pass mark (0.2 eV and 25%, with differences under 50% off and 85% right in sign). RPBE met it. Trends between faces are barely tested. No measured case had a halogen, a precursor or a large ligand, or was on Mo or a silicide.", "In all 26 whole reactions that were checked against tabulated enthalpies (of metal halides, carbonyls and RuO₄), all four methods put the way from the gaseous precursor to the film too far uphill, by a mean 1.6 to 1.9 eV a molecule (47% to 57% of the mean size). Their spread doesn't show this error, and how it's shared among the steps is unknown.", "A random 162 steps were searched again on PET-MAD alone, about three times as hard and from another seed. In rev-vdW-DF2 its top was over 0.1 eV lower (about 14% of a typical barrier) in 24, and that much higher in 11. Only 10 of the lower ones were converged saddles that lead to the products, and those were at most 0.5 eV lower.", "As a test of the program alone, VASP made r²SCAN+rVV10 single points on the same structures for 1099 steps of smaller fragments without spin. Its barriers differed from our DFT code's by a mean 0.004 eV (0.6% of their mean size), and by at most 0.03."], "outcome": "The top is a saddle that was converged on DFT's forces, with a negative curvature along its mode. DFT relaxations from its two sides gave the structures before and after it. Those could stop at 0.05 eV/Å, so either may be a shelf and no true minimum.", "top_above_the_reactants_eV": {"rev-vdW-DF2": 1.53, "r²SCAN+rVV10": 1.59, "optB88-vdW": 1.51, "RPBE": 1.63, "range": "0.12 eV, 8% of their mean size (0.08 eV without RPBE)"}, "reaction_energy_eV": {"rev-vdW-DF2": 0.88, "r²SCAN+rVV10": 1.09, "optB88-vdW": 0.89, "RPBE": 1.02, "range": "0.21 eV, 22% of their mean size (0.21 eV without RPBE)", "signs": "agree"}, "rates": {"about": "By transition-state theory, at kT/h over the highest in free energy of the top and the two sides, with no tunnelling, diffusion or count of equivalent paths. Where two fragments meet, a constant is per site, and is to be multiplied by both coverages. The adsorbate's atoms vibrate harmonically on a rigid slab, with imaginary modes and those under 50 cm⁻¹ raised to that, which understates the entropy of what is loosely bound.", "°C": [200, 300, 400], "forward": {"rev-vdW-DF2_zero_point_change_to_the_top_eV": -0.02, "rev-vdW-DF2_prefactor_over_the_top_at_300_°C_per_s": "7.0e+12", "log10_rate_constant_per_s": {"rev-vdW-DF2": [-3.3, -0.4, 1.5], "r²SCAN+rVV10": [-4.0, -1.0, 1.1], "optB88-vdW": [-3.1, -0.3, 1.7], "RPBE": [-4.4, -1.3, 0.8], "range": [1.3, 1.0, 0.9], "range_without_RPBE": [0.9, 0.7, 0.6]}}, "backward": {"rev-vdW-DF2_zero_point_change_to_the_top_eV": -0.01, "rev-vdW-DF2_prefactor_over_the_top_at_300_°C_per_s": "4.4e+12", "log10_rate_constant_per_s": {"rev-vdW-DF2": [5.8, 7.0, 7.9], "r²SCAN+rVV10": [7.4, 8.3, 9.0], "optB88-vdW": [6.1, 7.3, 8.1], "RPBE": [6.3, 7.4, 8.2], "range": [1.6, 1.3, 1.1], "range_without_RPBE": [1.6, 1.3, 1.1]}}}, "in_rev-vdW-DF2": {"apart": {"Mo((CH3)3CN)(NH)*": "Mo to 4 Mo; N to 1 Mo (×2)", "Mo((CH3)3CN)*": "Mo to 4 Mo; N to 1 Mo", "NH*": "N to 4 Mo"}, "along_the_path": {"before": {"eV_against_the_top_on_the_structures_mesh": -0.91, "parting_Mo1–N16_Å": 2.06, "bonded": "Mo to 4 Mo and 1 N; N to 1 Mo; N to 2 Mo"}, "top": {"eV_against_the_top_on_the_structures_mesh": 0.0, "parting_Mo1–N16_Å": 2.77, "bonded": "Mo to 4 Mo and 1 N; N to 1 Mo; N to 3 Mo"}, "after": {"eV_against_the_top_on_the_structures_mesh": -0.24, "parting_Mo1–N16_Å": 3.63, "bonded": "Mo to 4 Mo and 1 N; N to 1 Mo; N to 4 Mo"}}, "at_the_top": {"bonds_to_the_slab_Å": {"Mo1–N(s)": [1.96], "Mo1–Mo(s)": [2.51, 2.79, 2.82, 3.15], "N15–Mo(s)": [2.03], "N16–Mo(s)": [2.11, 2.18, 2.53]}, "own_bonds_Å": {"C2–C6": 1.54, "C6–C7": 1.54, "C6–C11": 1.54, "Mo1–N15": 1.9, "C6–N15": 1.46}, "bader_charge_e": -0.98, "bader_charges_e": {"Mo1": 0.78, "C2": 0.0, "C6": 0.39, "C7": 0.02, "C11": 0.01, "N15": -1.14, "N16": -1.29}, "work_function_eV": {"clean": 4.15, "with_it": 3.33}, "d_band_centre_of_the_bonded_atoms_when_clean_eV": -0.31, "largest_move_of_a_slab_atom_Å": 0.41, "wavenumbers_cm-1": "203i 50 67 74 82 156 174 203 232 270 272 279 320 330 353 384 475 489 508 574 634 702 776 880 896 925 986 1010 1027 1168 1188 1193 1303 1333 1357 1401 1423 1429 1434 1444 1455 2776 2918 2924 2954 2981 2990 2996 3001 3008 3314", "structure_Å": "Mo1 0.00 0.00 1.53; C2 -3.76 -1.13 2.74; H3 -4.15 -1.79 1.94; H4 -4.42 -1.29 3.61; H5 -3.84 -0.07 2.43; C6 -2.30 -1.49 3.06; C7 -2.17 -2.99 3.36; H8 -2.50 -3.58 2.49; H9 -2.79 -3.27 4.22; H10 -1.12 -3.25 3.58; C11 -1.83 -0.66 4.28; H12 -0.77 -0.90 4.51; H13 -2.42 -0.89 5.18; H14 -1.92 0.41 4.07; N15 -1.45 -1.16 1.93; N16 2.71 0.15 1.01; H17 2.91 0.12 2.02; Mo(s) 1.74 -1.18 -0.31; Mo(s) -1.25 1.75 -0.30; N(s) 0.31 0.36 -0.37; Mo(s) 1.93 1.77 -0.22; Mo(s) -1.39 -1.32 -0.09; Mo(s) 4.50 -1.14 -0.24"}}, "doubts": ["Some of these results are doubtful; see the notes after them."], "notes_on_the_results": {"doubts": ["Mo((CH3)3CN)(NH)* had the program's warning on its electronic state: density in vacuum.", "Mo((CH3)3CN)* had the program's warning on its electronic state: density in vacuum."]}, "run_times": ["a search for a fragment's poses with the learned potential PET-MAD (125 atoms): 1,219 s on 16 vCPUs (AMD EPYC).", "a search for a step's saddles with the learned potential PET-MAD (125 atoms): 1,748 s on 16 vCPUs (AMD EPYC).", "rev-vdW-DF2 search for a saddle and its ends in our DFT code, with the learned potential PET-MAD choosing the steps, 2 runs (125 atoms): 1,565 to 3,354 s each on 16 vCPUs (Intel Xeon).", "rev-vdW-DF2 relaxation of a slab in our DFT code (108 atoms): 56 s on 16 vCPUs (AMD EPYC).", "rev-vdW-DF2 single point on a slab in our DFT code, with a search for lower electronic states, 3 runs (108 to 125 atoms): 44 to 733 s each on 16 vCPUs (AMD EPYC, Intel Xeon).", "r²SCAN+rVV10 single point on a slab in our DFT code, with a search for lower electronic states, 2 runs (108 to 125 atoms): 206 to 534 s each on 16 vCPUs (AMD EPYC).", "optB88-vdW single point on a slab in our DFT code, with a search for lower electronic states, 2 runs (108 to 125 atoms): 95 to 107 s each on 16 vCPUs (AMD EPYC, Intel Xeon).", "RPBE single point on a slab in our DFT code, with a search for lower electronic states, 2 runs (108 to 125 atoms): 61 to 97 s each on 16 vCPUs (AMD EPYC, Intel Xeon).", "searches for saddles and their ends with a learned potential, and not DFT (125 atoms): 25 s on one shared H100.", "rev-vdW-DF2 force constants of an adsorbate by finite differences in our DFT code, 3 runs (125 atoms): 1,068 to 1,606 s each on 16 vCPUs (AMD EPYC, Intel Xeon)."]}